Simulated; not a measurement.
{"formula": "KAuPaTe4", "space_group": "P2_1/m", "property": "orbital make-up of the electronic states", "method": {"name": "r²SCAN+rVV10, with Löwdin's projections of the states", "program": "our DFT code", "known_error": "In our tests on 61 crystals, our DFT code and VASP agreed within 0.05 eV on a centre and 1 point on a share nine times in ten, but another choice of orbitals often changes a share by 10 to 60% of itself, and typically moves a centre by 0.1 eV, or by 0.3 for an early metal's d and 0.7 for a metal's p."}, "notes": ["Our DFT code projects the states on free atoms' orbitals, made orthogonal by Löwdin's method, and our own script averages over energy, so counts and shares are approximate.", "A shell's centre is the mean energy of the middle 80% of its filled states, over all its element's atoms, and its marks are the means around their 10% and 90% points. Its count includes its share of the bonds, so a formally empty shell has one too.", "Energies are from the Fermi level, and states are counted down to −12 eV, or −17 for K 3p, Pa 6d, Te 5s and Te 5p. A shell may have gaps between its marks, so its centre is a mean and needn't be a level. Weight in a distant band can pull a mark far out, and the centre too.", "In reality the 5f states of Pa are much changed by spin–orbit coupling and by correlation, which are left out, so their figures are only a rough guide.", "Densities of states are of both spins, and are converged to about 5%, except beside narrow peaks and in dips. Those at the Fermi level are averaged over about 0.1 eV, so beside a steep edge they take in its tail.", "The empty d shell of K isn't projected on, though those of Ca, Sr and Ba are. So the other atoms' figures take in part of that weight, and can read up to about a fifth higher than they would beside one of those three.", "The rest of the states lies in shells that aren't named, such as most elements' outer s, or in no orbital, as between the atoms. Most metals' empty p shells aren't projected on, so their neighbours' counts and shares take in part of that weight.", "The d shell of Pa is wide enough to take in part of the neighbours' states, so its weight in the filled states and at the Fermi level can be too high.", "These states are calculated without spin–orbit coupling, which would split Au 5d and Te 5p.", "The remaining notes are on the crystal's structure and ground state.", "Few compounds of Pa have been made, so a missing competing phase is likelier than usual.", "DFT can miss strong correlation in the 5f bands of protactinium, so the real states at the Fermi level may be quite different."], "values": {"filled_shells": {"K 3p": {"electrons_per_atom": 6.0, "centre_eV": -14.79, "lower_mark_eV": -14.8, "upper_mark_eV": -14.7}, "Au 5d": {"electrons_per_atom": 9.7, "centre_eV": -4.8, "lower_mark_eV": -5.6, "upper_mark_eV": -2.5}, "Pa 6d": {"electrons_per_atom": 2.9, "centre_eV": null, "lower_mark_eV": null, "upper_mark_eV": -1.4}, "Pa 5f": {"electrons_per_atom": 1.8, "centre_eV": -1.51, "lower_mark_eV": -3.7, "upper_mark_eV": -0.4}, "Te 5s": {"electrons_per_atom": 1.8, "centre_eV": -11.42, "lower_mark_eV": -12.6, "upper_mark_eV": -7.8}, "Te 5p": {"electrons_per_atom": 4.3, "centre_eV": -2.91, "lower_mark_eV": -5.5, "upper_mark_eV": -1.1}}, "states_at_the_fermi_level_per_eV_per_atom": 0.22, "mean_states_per_eV_per_atom_in_ranges_from_the_fermi_level": {"−1.5 to 0 eV": 0.51, "−0.3 to 0 eV": 0.14, "0 to 0.3 eV": 0.9, "0 to 1.5 eV": 1.36}, "shares_at_the_fermi_level_percent": {"Pa 5f": 71, "Te 5p": 21, "Pa 6d": 4, "Au 5d": 2, "Te 5s": 1, "the rest": 2}, "states_at_the_fermi_level_per_eV_per_atom_of_its_element": {"Au 5d": 0.027, "Pa 6d": 0.055, "Pa 5f": 1.08, "Te 5s": 0.004, "Te 5p": 0.079}}, "structure": {"cell": {"a": 7.613, "b": 6.279, "c": 9.843, "beta": 111.96}, "sites": [["K", "2e", 0.2038, 0.25, 0.0561], ["Au", "2e", 0.7291, 0.25, 0.6946], ["Pa", "2e", 0.2794, 0.25, 0.5652], ["Te", "2e", 0.5539, 0.25, 0.8793], ["Te", "2e", 0.5608, 0.25, 0.3994], ["Te", "4f", 0.0364, 0.5086, 0.7063]], "relaxed_in": "r²SCAN+rVV10", "starting_structure": "a calculated one from the Alexandria database"}, "ground_state": {"method": "r²SCAN+rVV10", "program": "our DFT code", "energy_above_hull_meV_per_atom": 39, "magnetic_order": "none"}, "notes_on_the_results": {"notes": ["Part of Pa 6d lies far down, among the s bands, which pull its lower mark down to −11.1 eV, and can pull its centre too, which comes out at −4.03 eV, so neither is given as a value.", "Within 1.5 eV of the Fermi level the density of states, per eV and atom and averaged over about 0.1 eV, is highest (3.39) at +0.45 eV. It stays above half of that from +0.23 to +0.88 eV. Within 1.5 eV of the Fermi level it is lowest (0.12) at −0.25 eV.", "The remaining notes are on the crystal's structure and ground state.", "Spin–orbit coupling takes the ground state's density of states at the Fermi level from 0.22 to 0.38 per eV per atom."]}, "run_times": {"this_property": ["Our DFT code, r²SCAN+rVV10 single point with density of states (14 atoms, 120 k-points, 880-point k-mesh for the density of states): 2.5 min on 16 vCPUs (Intel Xeon)."]}}